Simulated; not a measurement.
{"formula": "Hf2TiN", "space_group": "Immm", "property": "orbital make-up of the electronic states", "method": {"name": "r²SCAN, with Löwdin's projections of the states", "program": "our DFT code", "known_error": "In our tests on 61 crystals, our DFT code and VASP agreed within 0.05 eV on a centre and 1 point on a share nine times in ten, but another choice of orbitals often changes a share by 10 to 60% of itself, and typically moves a centre by 0.1 eV, or by 0.3 for an early metal's d and 0.7 for a metal's p."}, "notes": ["Our DFT code projects the states on free atoms' orbitals, made orthogonal by Löwdin's method, and our own script averages over energy, so counts and shares are approximate.", "A shell's centre is the mean energy of the middle 80% of its filled states, over all its element's atoms, and its marks are the means around their 10% and 90% points. Its count includes its share of the bonds, so a formally empty shell has one too.", "What a shell has below the lowest energy that is counted, as in the 2s bands of N, O and F, is left out, so its count can be short.", "Energies are from the Fermi level, and states are counted down to −12 eV. A shell may have gaps between its marks, so its centre is a mean and needn't be a level. Weight in a distant band can pull a mark far out, and the centre too.", "Densities of states are of both spins, and are converged to about 5%, except beside narrow peaks and in dips. Those at the Fermi level are averaged over about 0.1 eV, so beside a steep edge they take in its tail.", "The rest of the states lies in shells that aren't named, such as most elements' outer s, or in no orbital, as between the atoms. Most metals' empty p shells aren't projected on, so their neighbours' counts and shares take in part of that weight.", "These states are calculated without spin–orbit coupling, which would split Hf 5d."], "values": {"filled_shells": {"Hf 5d": {"electrons_per_atom": 2.9, "centre_eV": -1.95, "lower_mark_eV": -5.7, "upper_mark_eV": -0.5}, "Ti 3d": {"electrons_per_atom": 2.7, "centre_eV": -1.85, "lower_mark_eV": -5.7, "upper_mark_eV": -0.4}, "N 2p": {"electrons_per_atom": 4.1, "centre_eV": -5.55, "lower_mark_eV": -6.5, "upper_mark_eV": -3.5}}, "states_at_the_fermi_level_per_eV_per_atom": 0.45, "mean_states_per_eV_per_atom_in_ranges_from_the_fermi_level": {"−1.5 to 0 eV": 0.75, "−0.3 to 0 eV": 0.48, "0 to 0.3 eV": 0.62, "0 to 1.5 eV": 0.78}, "shares_at_the_fermi_level_percent": {"Hf 5d": 51, "Ti 3d": 42, "N 2p": 2, "the rest": 5}, "states_at_the_fermi_level_per_eV_per_atom_of_its_element": {"Hf 5d": 0.46, "Ti 3d": 0.75, "N 2p": 0.038}}, "structure": {"cell": {"a": 3.268, "b": 4.086, "c": 9.719}, "sites": [["Hf", "4i", 0, 0, 0.3443], ["Ti", "2a", 0, 0, 0], ["N", "2d", 0.5, 0, 0.5]], "relaxed_in": "r²SCAN", "starting_structure": "a calculated one from the Alexandria database"}, "ground_state": {"method": "r²SCAN", "program": "our DFT code", "energy_above_hull_meV_per_atom": 60, "magnetic_order": "none"}, "notes_on_the_results": {"notes": ["Within 1.5 eV of the Fermi level the density of states, per eV and atom and averaged over about 0.1 eV, is highest (1.17) at +1.20 eV. Within 1.5 eV of the Fermi level it is lowest (0.45) at the Fermi level."]}, "run_times": {"this_property": ["Our DFT code, r²SCAN single point with density of states (4 atoms, 11×11×11 k-mesh, 21×21×21 k-mesh for the density of states): 22 s on 16 vCPUs (AMD EPYC)."]}}